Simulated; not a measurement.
{"formula": "Ca2AuZn6", "space_group": "P-3m1", "property": "Mössbauer parameters", "of": {"nucleus": "197Au"}, "method": {"name": "r²SCAN", "program": "dft", "known_error": "Those of linear gold(I) were 11 to 38% too small, and those of square-planar gold(III) up to 1.9 mm/s off, most of all where the measured one is near zero."}, "notes": ["Spin–orbit coupling is left out, which can move the gradients at and beside Au. In our tests it moved some heavy elements' by next to nothing, and Bi's in Bi₂Se₃ by over half.", "The line was fitted to shifts from −1.47 to +2.45 mm/s, so one outside that range may be further off."], "caution": "Some of these results are doubtful; see the notes after them.", "structure": {"cell": {"a": 5.627, "c": 6.032}, "sites": [["Ca", "2d", "1/3", "2/3", 0.1366], ["Au", "1a", 0, 0, 0], ["Zn", "6i", 0.1766, 0.8234, 0.658]], "relaxed_in": "r²SCAN", "starting_structure": "a calculated one from the Alexandria database"}, "values": {"sites": {"Au": {"isomer_shift_mm_per_s": null, "quadrupole_splitting_mm_per_s": 0.02}}}, "ground_state": {"method": "r²SCAN", "program": "dft", "energy_above_hull_meV_per_atom": 57, "magnetic_order": "none"}, "notes_on_the_results": {"notes": ["The parameters are for atoms at rest. Velocities are for the γ ray of 77.3 keV. The splitting has the sign of eQVzz, for the ground level's tabulated quadrupole moment Q of +547 mb (Stone, IAEA, INDC(NDS)-0833, 2021).", "At Au the isomer shift comes out as +3.75 mm/s.", "At Au, a coarser mesh of k-points changes the quadrupole splitting by 0.02 mm/s.", "So its gradient, in 10²¹ V/m², isn't given as a value: Vzz = +0.180 along c and η = 0.", "By Löwdin's projections in the DFT code, Au's d orbitals hold 9.71 electrons, and dxy + dx²−y² − (dxz + dyz)/2 − dz² is 0.00, with z along the axis of Vzz. These counts move charge from anions to cations, so they compare only between sites with like neighbours, and to about 0.03 electron. A positive imbalance makes Vzz more positive, but uneven p orbitals, which aren't counted, often outweigh it.", "The isomer shift is against a source in Pt, from the density at the nucleus by a straight line that is fitted to the measured shifts of 12 sites. It misses those by nearly a fifth of their range, so the shift isn't given as a value."]}, "run_times": {"this_property": ["r²SCAN single point with electric field gradients (9 atoms, 3,087 k-points): 1.7 min on 4 vCPUs (Intel Xeon).", "r²SCAN single point with electric field gradients on a coarser k-mesh as a check (9 atoms, 1,152 k-points): 52 s on 4 vCPUs (Intel Xeon).", "r²SCAN single point (9 atoms, 675 k-points): 23 s on 4 vCPUs (AMD EPYC).", "Together these used 12 vCPU-minutes."]}}